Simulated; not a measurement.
{"formula": "CoRuO4", "space_group": "Pnc2", "property": "relaxed structure and formation energy", "method": {"name": "r²SCAN+U (U = 2.3 eV on Co)", "program": "dft", "known_error": "On oxides and halides with a U in our tests, it missed measured formation enthalpies by 0.03 eV per atom and volumes by 1% on average. Its competing phases and elements may have used any of our builds. Put on one zero, their energies agreed within 0.13 meV per atom in nine of ten, but about one magnetic run in fifty ended in another state."}, "notes": ["A learned potential took the relaxation's first steps, and DFT finished it. No distortion of lower symmetry was looked for, except any that an order of spins or orbitals brings, so the crystal may be unstable against one.", "The hull is built from a list of measured and predicted phases of these elements, in the same method. Most of those were relaxed by a learned potential and then loosely by DFT, which in a few left the potential's cell as it was.", "The energies of the metals with a U, and of O₂, F₂ and Cl₂, each have a shift that is fitted to measured formation enthalpies.", "The states at the Fermi level are averaged over about 0.1 eV.", "A label such as O1 counts that element's sites, in the structure's order.", "The formation energy is relative to Co's fitted energy, hcp Ru and O₂'s fitted energy.", "The calculation leaves out spin–orbit coupling, which is strong on Ru, and can change or remove the moments, and with them the order and any gap.", "r²SCAN+U can choose the wrong magnetic order, or give one to a crystal that really has none."], "caution": "Some of these results are doubtful; see the notes after them.", "values": {"formation_energy_eV_per_atom": -1.122, "energy_above_hull_meV_per_atom": 63, "band_gap_eV": 0.0, "states_at_fermi_level_per_eV_per_atom": 0.36, "unenhanced_sommerfeld_coefficient_mJ_per_K2_per_mol_of_atoms": 0.85, "density_g_per_cm3": 6.1, "volume_Å3_per_atom": 10.17, "magnetic_order": "antiferromagnetic", "kind_of_order_is_decided_in_this_method": true, "net_moment_μB_per_formula_unit": 0.0, "dimensions_of_bonding": 3, "is_polar": true, "nearest_neighbours_Å": {"Ru–O": 1.88, "Co–O": 1.97}, "neighbours": {"Co": "6 O (2 at 1.97, 2 at 2.02 and 2 at 2.05 Å) [CoO₆ octahedron, angles 78 to 100°]", "Ru": "6 O (2 at 1.88, 2 at 1.89 and 2 at 1.98 Å) [RuO₆ octahedron, angles 83 to 96°]", "O1": "1 Ru at 1.88 Å and 2 Co at 1.97 and 2.02 Å", "O2": "2 Ru at 1.89 and 1.98 Å and 1 Co at 2.05 Å"}, "shortest_distances_of_other_pairs_Å": {"Co–Ru": 3.02, "Co–Co": 3.53, "Ru–Ru": 3.53}, "lowest_mixture_of_other_formulas": [{"formula": "CoRu2O6", "space_group": "P4_2/mnm", "share_of_atoms": 0.75, "formation_energy_eV_per_atom": -1.24, "structure_is_by_analogy": true}, {"formula": "Co3O4", "space_group": "Fd-3m", "share_of_atoms": 0.194, "formation_energy_eV_per_atom": -1.309, "structure_is_from": "the Materials Project"}, {"formula": "O2", "share_of_atoms": 0.056}], "energy_above_that_mixture_meV_per_atom": 63}, "structure": {"cell": {"a": 5.019, "b": 4.383, "c": 5.545}, "sites": [["Co", "2a", 0, 0, 0], ["Ru", "2b", 0.5, 0, 0.3024], ["O", "4c", 0.1825, 0.2261, 0.2719], ["O", "4c", 0.3444, 0.7452, 0.5386]], "relaxed_in": "r²SCAN+U (U = 2.3 eV on Co)", "before_relaxation": {"source": "a calculated one from the Alexandria database", "space_group": "Pnc2", "cell": {"a": 5.051, "b": 4.427, "c": 5.628}, "sites": [["Co", "2a", 0, 0, 0], ["Ru", "2b", 0.5, 0, 0.3096], ["O", "4c", 0.1842, 0.2284, 0.2748], ["O", "4c", 0.3384, 0.7443, 0.5459]]}}, "notes_on_the_results": {"notes": ["Through its 6 O, Co shares edges with 2 Ru, and corners with 4 Co (Co–O–Co 124°) and 4 Ru. Through its 6 O, Ru shares edges with 2 Co, and corners with 4 Co and 4 Ru (Ru–O–Ru 132°).", "Another structure of this formula, one from our own calculations in space group Cmmm, lies 34 meV per atom below the crystal. That structure has a formation energy of −1.155 eV per atom and 9.5 Å³ per atom, and is listed with 6 atoms in its primitive cell. On its own mesh of k-points, that structure's gap is zero in r²SCAN+U (a full calculation may find another magnetic order, and a gap that differs by about 1 eV).", "Occupations of the d shells' natural orbitals, out of 1 for each spin, with U = 2.3 eV on Co: Co, majority 0.99 × 3, 0.96, 0.88 and minority 0.95, 0.94, 0.19, 0.16, 0.08.", "The electrons with a U may settle in several states, and this is the lowest that a search found in this cell.", "The crystal comes out as a metal with its U, which suits insulators: a U favours moments, and an order of charges or orbitals that would open a gap can be missed."]}, "run_times": {"relaxation_and_ground_state": ["The learned potential PET-OMat, first guess at the structure, which DFT may not use (12 atoms): 6 s on 4 vCPUs (AMD EPYC).", "r²SCAN+U single point (12 atoms, 72 k-points, spin-polarised): 3.9 min on 4 vCPUs (Intel Xeon).", "r²SCAN+U single point (12 atoms, 240 k-points, spin-polarised, light settings): 83 s on 16 vCPUs (AMD EPYC).", "r²SCAN+U search for the lowest filling of the orbitals, 2 runs (12 atoms, 24 k-points, spin-polarised, light settings): 22 s to 5.1 min each on 4 vCPUs (Intel Xeon).", "r²SCAN+U single point, 10 runs (12 atoms): from 18 s (48 k-points, spin-polarised, light settings) to 56 s (240 k-points, spin-polarised, light settings) on 4 vCPUs (Intel Xeon), summing to 5.5 min.", "r²SCAN+U single point, 19 runs (spin-polarised): from 7 s (12 atoms, 240 k-points, light settings) to 38 s (12 atoms, 672 k-points) on 16 vCPUs, summing to 7.6 min.", "r²SCAN+U relaxation, 4 runs (12 atoms, 300 k-points): from 18 s (8 steps) to 49 s (spin-polarised, 7 steps) on 16 vCPUs (Intel Xeon), summing to 2.7 min.", "r²SCAN+U single point with band energies (12 atoms, 672 k-points, bands at 546 k-points, spin-polarised): 44 s on 16 vCPUs (Intel Xeon).", "Together these used 4.3 vCPU-hours."]}}